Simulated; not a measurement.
{"property": "binding of a point defect to a dislocation", "host": "AlAs", "host_structure": "zinc-blende", "dislocation": "perfect 60° dislocation", "burgers_vector": "1/2⟨110⟩, 4.02 Å long", "line": "⟨110⟩", "glide_plane": "{111}", "core": "Al core", "form": "glide set, with a 5/7 ring and a single period (rings as seen along the line)", "defect": "In in place of Al", "series": ["Substitutes for Al, and its vacancy, at the perfect 60° dislocation (Al core) in AlAs, by defect", "In in place of Al at the dislocations of AlAs, by dislocation"], "definition": "The defect's energy in the perfect crystal less that at its best place found at the core, each over the same cell without it, so that a positive value means attraction. The defect is defined by the atoms added and removed, and may take any shape. The main value has the Fermi level at the middle of each method's own gap, and on each side the charge that HSE06 makes stable there, among those found. The cores' own bands keep their filling.", "cell": "A periodic cell of 576 atoms, 16.1 Å long along the line, has two straight dislocations of opposite sign. Each lies 20 Å from the nearest other, and the cell was strained to cancel its mean stress, except along the line. They were begun undissociated, and the cell is too small for widely split partials. The two cores are chemically unlike, and can carry opposite charges, which shifts each one's electrostatic potential. One dislocation takes the defect.", "method": "Plane-wave PAW DFT in our DFT code, at 0 K, with no vibrations or spin–orbit coupling. Every run has a cutoff of 330 eV (the middle of its fade, and below the program's default for many elements), with our DFT code's larger frozen core for As, and Gaussian smearing of 0.01 eV. r²SCAN relaxed the structures, at its own lattice. The values in HSE06 and a dielectric-dependent r²SCAN hybrid (12.1% exact exchange, which is 1/ε∞ in r²SCAN) are single points on those. Each supercell's energy follows our DFT code's search for lower electronic states, magnetic ones included. The reference is a perfect supercell of 576 atoms with the same length along the line. Forces are under 0.02 eV/Å, at the k-point (¼, ¼, ¼). Charged cells have Kumagai and Oba's correction, with r²SCAN's static permittivity (a mean of 10.3), and the two cells are aligned by the potential at the atoms farthest from the cores. A charge counts only where our own test finds its carriers bound to the defect, and not spread through the cell or along a core. A carrier that only a hybrid's own relaxation would trap is missed.", "search": "At the core the learned potential PET-MAD made 56 relaxations, from unlike sites and from random leaps. At each charge of the main search another learned potential relaxed 35 starts. DFT relaxed 22 structures: the lowest of those and some sites picked for their strain or bonding, and at other charges its own lowest and some with a bond opened. The perfect crystal was searched likewise, with 4 in DFT.", "known_errors": "This kind of calculation missed its small check against measurements. In Si, r²SCAN binds neutral O 44% and neutral B 90% more strongly than measured, and neutral Au 53% more weakly, though measurements average over sites. A weaker check of sites, mostly against images of nitride alloys, passed with 9 of 10: in eight cases in GaN, AlN and diamond (four from one experiment) r²SCAN puts the solute on the observed side of the core, as its size alone would, and in GaN it picks the dislocation that gathers more Al, but not the one that gathers more Mg. Binding energies in other hosts, and the charge levels, are unchecked. In 15 repeats, a cell with 1.8 times the atoms changed r²SCAN's binding by 0.025 eV (3%) on average, and by up to 0.08 eV (20%) for a charged dopant in GaAs. In 5, a longer line changed it by 0.016 eV (1%) on average. In 29 random cases, two searches from different seeds, one twice as wide and neither with exchanges of atoms, gave main values within 0.05 eV in 25. For a vacancy and an interstitial in SiC they differed by 0.6 and 0.7 eV (19 and 66%). In 6 cases the energy at some charge differed by over 0.1 eV, so the other charges and the levels are less sure. On 67 bindings in 14 semiconductors, r²SCAN in VASP differed by 0.024 eV (2%) on average, and at most by 0.18 eV (43%), for Cu in InP. That leaves out five in which VASP ended in another spin state, and those in which it gave no value. In 58 tests of r²SCAN, PBEsol and RPBE on small cells, these settings gave forces within 0.5% of those at 600 eV with the default cores.", "charge": {"at_the_core": 0, "in_the_perfect_crystal": 0}, "binding_energy_eV": {"r²SCAN": 0.58, "HSE06": 0.54, "dielectric-dependent r²SCAN hybrid": 0.56}, "agreement": "All find attraction. They span 0.04 eV, or 7% of their mean size.", "by_charge": {"+2": {"r²SCAN at the core": "leaves holes in a band", "r²SCAN in the perfect crystal": "leaves holes in a band"}, "0": {"r²SCAN at the core": "2 As + 1 Al at 2.55–2.63 Å, 0.0 μB", "r²SCAN in the perfect crystal": "4 As at 2.60–2.61 Å, 0.0 μB", "binding_eV": {"r²SCAN": 0.58, "HSE06": 0.54}}, "−1": {"r²SCAN at the core": "2 As + 1 Al at 2.55–2.64 Å, 1.0 μB, but not stable while the clean core is neutral, so the core itself may hold these carriers", "r²SCAN in the perfect crystal": "not calculated"}, "−2": {"r²SCAN at the core": "2 As + 1 Al at 2.55–2.65 Å, 0.0 μB, but not stable while the clean core is neutral, so the core itself may hold these carriers", "r²SCAN in the perfect crystal": "leaves electrons in a band"}}, "charge_levels": {"about": "Transitions between the charges that count, in eV above the perfect crystal's valence edge, so with no shallow, hydrogen-like ones. HSE06 has only the charges that r²SCAN makes stable, or nearly so, in or near its gap, at the core or in the crystal. The core's are given only within the window in which the clean core stays neutral, as judged by the clean array's bands and by opening or forming a bond to trap two carriers, with like trials of one.", "r²SCAN": {"crystal's_gap": 1.81, "in_the_perfect_crystal": "none found", "window": [0.4, 1.21], "at_the_core": "none found", "binding_eV_with_the_Fermi_level_at_the_window's_ends": [0.58, 0.59]}, "HSE06": {"crystal's_gap": 2.09, "in_the_perfect_crystal": "none found", "window": [0.43, 1.48], "at_the_core": "none found", "binding_eV_with_the_Fermi_level_at_the_window's_ends": [0.54, 0.54]}}, "by_place": {"about": "r²SCAN's binding at each unlike place that it relaxed, with the charge 0 there and in the perfect crystal.", "columns": ["x from the core's middle (Å)", "y", "the clean site's volume (% over the crystal's)", "nearest atoms", "binding (eV)"], "rows": [[-0.1, 0.8, 18.6, "2 As + 1 Al at 2.55–2.63 Å", 0.58], [-1.4, -2.7, 8.4, "4 As at 2.63–2.70 Å", 0.32], [2.1, 0.7, 0.7, "3 As + 1 Al at 2.57–2.65 Å", 0.14], [-9.5, -9.4, 0.1, "4 As at 2.60–2.61 Å", 0.01, "between the dislocations"], [-1.6, 4.0, -6.5, "4 As at 2.56–2.64 Å", -0.17]]}, "structures_in_r²SCAN": {"about": "Of the main states. Atoms are given in Å from the guest, with z along the line, and at the core y normal to {111}. The crystal's nearest neighbours are 2.46 Å apart. A Löwdin charge depends on its basis, and suits only a comparison of the two places.", "clean_core": {"period_ang": 4.02, "in_8.03_ang_of_line": {"rings_of_3_4_5_or_7_atoms": {"5": 2, "7": 6}, "atoms_without_their_four_usual_neighbours": {"Al bonded to 1 Al and 2 As": 2, "Al bonded to 1 Al and 3 As": 2}}, "shortest_and_longest_bonds_ang": {"Al–As": [2.38, 2.64], "Al–Al": [2.53, 2.53]}, "least_and_greatest_bond_angle_deg": [92, 141]}, "at_the_core": {"ang_from_the_core's_middle": 0.8, "side": "the extra half-plane's (compressed)", "clean_site's_Voronoi_volume_percent_over_the_crystal's": 18.6, "clean_site's_neighbours": {"Al": 1, "As": 2}, "electron's_potential_energy_at_the_clean_site_over_the_far_atoms'_eV": -0.04, "nearest_atoms": "2 As + 1 Al at 2.55–2.63 Å", "ang_off_its_site": 0.23, "host_atoms_that_moved_over_0.3_bonds": 0, "Lowdin_charge_e": 0.23, "moment_added_to_the_cell_muB": 0.0, "atoms": ["In 0.00 0.00 0.00", "As -2.21 -1.20 -0.43", "Al 2.52 -0.04 0.63", "As -0.41 2.36 -1.10", "Al -1.55 3.15 0.93", "Al -3.33 -0.27 1.55", "As 3.27 -1.12 -1.46", "As -0.41 2.36 2.92", "As 2.91 2.34 0.78", "Al -1.41 -3.55 -0.06", "Al -0.08 0.16 3.85", "Al 1.84 3.20 -1.21", "Al 2.32 -0.05 -3.41", "Al -0.09 0.18 -4.13", "Al -3.31 -0.26 -2.49", "As -2.07 -1.12 3.59", "As 3.31 -1.14 2.61"]}, "in_the_perfect_crystal": {"nearest_atoms": "4 As at 2.60–2.61 Å", "ang_off_its_site": 0.0, "host_atoms_that_moved_over_0.3_bonds": 0, "Lowdin_charge_e": 0.29, "moment_added_to_the_cell_muB": 0.0, "relaxation_volume_from_the_cell's_pressure_ang3": 9.7, "atoms": ["In 0.00 0.00 0.00", "As 1.23 -0.87 2.12", "As 1.23 -0.87 -2.12", "As 0.00 2.60 0.00", "As -2.46 -0.87 0.00", "Al 0.00 0.00 4.05", "Al 0.00 0.00 -4.05", "Al 2.34 3.31 0.00", "Al 3.51 0.00 2.03", "Al 3.51 0.00 -2.03", "Al -2.34 -3.31 0.00", "Al -1.17 3.31 2.03", "Al -3.51 0.00 2.02", "Al 1.17 -3.31 2.03", "Al 1.17 -3.31 -2.03", "Al -1.17 3.31 -2.03", "Al -3.51 0.00 -2.03"]}}, "run_times": ["r²SCAN relaxation of the host alone in the dipole's cell, with a search for lower electronic states, in our DFT code (576 atoms): 31 s on one H100.", "a search of a defect's sites and shapes, with the learned potential PET-MAD, 2 runs (576 atoms): 173 to 274 s each on 16 vCPUs (AMD EPYC).", "r²SCAN relaxation of the defect in the dipole's cell, with a search for lower electronic states, in our DFT code, 22 runs (576 atoms): 30 to 259 s each on one H100.", "relaxations with a learned potential, and not DFT, 7 runs (576 atoms): 4 to 10 s each on one shared H100.", "r²SCAN relaxation of the host after the guest has left, in the dipole's cell, with a search for lower electronic states, in our DFT code, 4 runs (576 atoms): 34 to 37 s each on one H100.", "HSE06 single point of the defect in the dipole's cell, with a search for lower electronic states, in our DFT code, 4 runs (576 atoms): 50 to 54 s each on one H100.", "HSE06 single point of the host alone in the dipole's cell, with a search for lower electronic states, in our DFT code (576 atoms): 49 s on one H100.", "r²SCAN relaxation of carriers that the clean core traps, in the dipole's cell, with a search for lower electronic states, in our DFT code, 6 runs (576 atoms): 59 to 169 s each on one H100.", "HSE06 single point of carriers that the clean core traps, in the dipole's cell, with a search for lower electronic states, in our DFT code, 3 runs (576 atoms): 52 to 53 s each on one H100.", "dielectric-dependent r²SCAN hybrid single point of the defect in the dipole's cell, with a search for lower electronic states, in our DFT code (576 atoms): 69 s on one H100.", "dielectric-dependent r²SCAN hybrid single point of the host alone in the dipole's cell, with a search for lower electronic states, in our DFT code (576 atoms): 70 s on one H100.", "r²SCAN relaxation of the host alone in the perfect supercell, with a search for lower electronic states, in our DFT code (576 atoms): 24 s on one H100.", "r²SCAN relaxation of the defect in the perfect supercell, with a search for lower electronic states, in our DFT code, 4 runs (576 atoms): 26 to 35 s each on one H100.", "HSE06 single point of the defect in the perfect supercell, with a search for lower electronic states, in our DFT code (576 atoms): 51 s on one H100.", "HSE06 single point of the host alone in the perfect supercell, with a search for lower electronic states, in our DFT code (576 atoms): 50 s on one H100.", "dielectric-dependent r²SCAN hybrid single point of the defect in the perfect supercell, with a search for lower electronic states, in our DFT code (576 atoms): 71 s on one H100.", "dielectric-dependent r²SCAN hybrid single point of the host alone in the perfect supercell, with a search for lower electronic states, in our DFT code (576 atoms): 72 s on one H100."]}